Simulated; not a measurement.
{"formula": "Ti2MoS4", "space_group": "C2/m", "property": "magnetic ground state among collinear orders", "method": {"name": "r²SCAN", "program": "dft", "known_error": "On metals with no moment on V to Ni or in an f shell in our tests, it told rightly whether a magnet has a net moment or is an antiferromagnet in 4 of 7, gave moments to 7 of 18 that have no magnetic order, and made weak magnets' moments several times too large. Its competing phases and elements may have used any of our builds. Put on one zero, their energies agreed within 0.13 meV per atom in nine of ten, but about one magnetic run in fifty ended in another state."}, "notes": ["The moments are spins alone, and a site's is that within a sphere whose radius is about 0.4 of its atom's shortest bond.", "Without a U, r²SCAN can turn an insulating sulfide or selenide with moments into a metal, as r²SCAN did GaV₄S₈ in our tests, though most such metals had no gap in HSE06 either.", "r²SCAN can give a metal moments that are too large, or that the real one lacks, and can choose the wrong order."], "caution": "Some of these results are doubtful; see the notes after them.", "structure": {"cell": {"a": 13.282, "b": 3.353, "c": 6.166, "beta": 119.02}, "sites": [["Ti", "4i", 0.2571, 0, 0.217], ["Mo", "2a", 0, 0, 0], ["S", "4i", 0.1142, 0, 0.7845], ["S", "4i", 0.365, 0, 0.6994]], "relaxed_in": "r²SCAN", "starting_structure": "a calculated one from the Open Quantum Materials Database"}, "values": {"magnetic_order": "antiferromagnetic", "kind_of_order_is_decided_in_this_method": true, "net_moment_μB_per_formula_unit": 0.0, "site_moments_μB": {"Ti": [0.55, -0.55, 0.09, -0.09], "Mo": [1.31, -1.31]}, "list_of_orders": [{"order": "the ground state's order (spins opposed in all of the Mo–Ti pairs at 3.00 Å, all of the Ti–Ti pairs at 3.35 Å, half of the Mo–Ti pairs at 4.63 Å, half of the Mo–Mo pairs at 6.16 Å, none at 6.70 Å and half at 6.73 Å)", "energy_meV_per_magnetic_atom": -62}, {"order": "spins opposed in all of the Mo–Ti pairs at 3.00 Å, half of the Ti–Ti pairs at 3.09 Å, all at 3.35 Å, half of the Mo–Ti pairs at 4.63 Å, none of the Mo–Mo pairs at 6.16 Å, none at 6.70 Å and half at 6.73 Å", "energy_meV_per_magnetic_atom": -62}, {"order": "spins opposed in all of the Mo–Ti pairs at 3.00 Å, half of the Ti–Ti pairs at 3.09 Å, all at 3.35 Å, half of the Mo–Ti pairs at 4.63 Å, all of the Mo–Mo pairs at 6.16 Å, none at 6.70 Å and half at 6.73 Å", "energy_meV_per_magnetic_atom": -57}, {"order": "parallel spins (no moment on Ti and 0.9 μB on Mo)", "energy_meV_per_magnetic_atom": 0}]}, "ground_state": {"method": "r²SCAN", "program": "dft", "energy_above_hull_meV_per_atom": 81}, "notes_on_the_results": {"notes": ["By their coarse meshes of k-points, the list's energies can be several meV off.", "Spins are opposed in all of the Mo–Ti pairs at 3.00 Å and in all of the Mo–Mo pairs at 3.35 Å.", "This is the lowest state found from 19 collinear starts. The list's distances and energies, per magnetic atom, are from rougher runs with fewer k-points, on one structure close to the final one. With the two compared states relaxed and with the full k-points, this state lies 27 meV per magnetic atom below parallel spins. The list leaves out further states, from −0.8 up. The atoms that count as magnetic here are half of the Ti and all of the Mo.", "In its magnetic order, a distortion strains the crystal by up to 0.2% and shifts atoms by up to 0.04 Å, which is averaged out in the structure that is given. Before that averaging, half of Ti has 6 S at 2.39 to 2.60 Å and half has 6 S at 2.39 to 2.60 Å."]}}